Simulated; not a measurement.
{"formula": "TlS", "space_group": "I4/mcm", "property": "the gap in a hybrid that is tuned to an exact condition in this crystal", "method": {"name": "an optimally tuned hybrid, starting from the crystal as relaxed in r²SCAN+rVV10", "program": "Our DFT code; Quantum ESPRESSO 7.5 and the patched development version 8.0dev_s227 for the tuning; Wannier90 4.0.3", "run_in": "an optimally tuned hybrid with spin–orbit coupling", "in_general": "It is a PBE-based variant of Wing et al.'s hybrid (arXiv:2012.03278). Exact exchange has a share 1/ε∞ at long range. At short range it is tuned until removing an electron from a valence Wannier function costs its level's depth. Elements beyond Ni bring spin–orbit coupling. On 16 simple solids' measured cells, ours missed measured gaps by 0.13 eV on average, 0.4 at worst, allowing for omitted zero-point motion. Quantum ESPRESSO gives the energies, Wannier90 the function, pydefect the images' term and our DFT code the bands. Our own scripts find the share and the function's level and spread, and take spin–orbit coupling and off-mesh edges from a simpler hybrid.", "caveats": ["With r²SCAN's permittivity in place of a hybrid's, this version's gaps lay 0.1 eV under the published method's on average in 16 solids, and 0.3 eV under at most."]}, "notes": ["The crystal as relaxed in r²SCAN+rVV10 was calculated, with no atom moved, in a hybrid based on PBE whose share of exact exchange changes smoothly with the distance between electrons, from one value to another, and is half-way at 1.3 Å. That distance, set by a range parameter of 0.2 per bohr, is held fixed. Quantum ESPRESSO and Wannier90 tuned the share, and our DFT code gave the bands.", "None of the solids behind this hybrid's stated error has an element beyond Ba, so its error here may be larger."], "caution": "Some of these results are doubtful; see the notes after them.", "structure": {"cell": {"a": 7.761, "c": 6.855}, "sites": [["Tl", "4a", 0, 0, 0.25], ["Tl", "4b", 0, 0.5, 0.25], ["S", "8h", 0.1745, 0.6745, 0]], "relaxed_in": "r²SCAN+rVV10", "starting_structure": "a measured one from the Crystallography Open Database"}, "values": {"band_gap_by_the_optimally_tuned_hybrid_in_eV": 1.09, "excess_of_the_least_direct_gap_over_the_band_gap_by_the_optimally_tuned_hybrid_in_eV": 0.24, "tuned_share_of_exact_exchange_at_short_range_in_%": 19.2, "spread_of_the_Wannier_function_that_it's_tuned_on_in_Å²": 3.1}, "notes_on_the_results": {"notes": ["At long range the share is 11.7%, the inverse of the electronic permittivity, which by perturbation theory in r²SCAN is 8.53, the mean of the principal values 7.92, 7.92 and 9.77.", "The share at short range was tuned on a Wannier function of the topmost isolated valence bands (3.5 per formula unit). Of the functions nearest to S, which make up 67% of the levels near the valence top, it had the highest mean level in a first trial. Its centre is at S, and its spread is 3.10 Å². The functions nearest to Tl make up 33%, and tuning on one of them could move the gap by a few tenths of an eV or more.", "In exact theory, taking an electron out of the highest filled level costs just that level's depth. A solid's bands are too spread out to show whether a hybrid obeys this, so it is asked of the function. In a cell of 32 atoms, with 0.26 eV added for the hole's periodic images, taking the electron out cost 0.02 eV more than the depth at a share of 18%, and 0.12 eV less than the depth at a share of 25%. A straight line through those gives the tuned share, 19.2%. An error of a tenth in the images' term would move that by 1.3 points.", "Band gap in the tuned hybrid, with spin–orbit coupling: 1.09 eV, indirect, from the zone-boundary point k = (1, 0, 0) to a point near k = (0.5, 0.5, 0.26). The least direct gap is 1.33 eV, at the zone-boundary point k = (1, 0, 0). Without the coupling the band gap is 1.12 eV. The change that the coupling makes was found on a coarser k-mesh. Here k is in the reciprocal axes of the conventional cell."]}, "run_times": {"this_calculation": ["Our DFT code, r²SCAN DFPT permittivity and Born charges with their ground state (8 atoms, 5×5×5 k-mesh, 6×6×6 k-mesh for the field's response in a reduced basis, 10×10×10 k-mesh for the sum of the electric susceptibility): 58 s on 16 vCPUs (Intel Xeon).", "pydefect, image-charge correction: 3 s on 4 vCPUs (AMD EPYC).", "Our DFT code, PBE-based global hybrid single point, 2 runs (8 atoms): 12 s (5×5×5 k-mesh) and 14 s (4×4×4 k-mesh) on 16 vCPUs (AMD EPYC).", "Our DFT code, PBE-based global hybrid single point with band energies, 2 runs (8 atoms): 21 s (4×4×4 k-mesh, bands at 3 k-points) and 75 s (5×5×5 k-mesh, bands at 5 k-points) on 16 vCPUs.", "Our DFT code, range-separated hybrid single point, 2 runs (8 atoms): 13 s (4×4×4 k-mesh) and 29 s (5×5×5 k-mesh) on 16 vCPUs.", "Our DFT code, r²SCAN+SOC single point with band energies (8 atoms, 4×4×4 k-mesh, with a search for the band edges over many further k-points): 34 s on 16 vCPUs (AMD EPYC).", "Our DFT code, PBE-based global hybrid+SOC single point with band energies (8 atoms, 4×4×4 k-mesh, bands at 1 k-point): 3.5 min on 16 vCPUs (Intel Xeon)."]}}